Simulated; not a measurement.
{"formula": "LiRhSn4", "space_group": "I4/mcm", "property": "electric field gradients and quadrupole couplings", "method": {"name": "r²SCAN", "program": "dft", "known_error": "In our tests on 74 crystals, 83 quadrupole couplings of various elements lay typically 10% from the measured ones, and within 25% four times in five, though small ones can be far off."}, "notes": ["The gradients are for atoms at rest. Vzz is the tensor's principal value of largest size. A coupling is the size of eQVzz/h, for the isotope's tabulated quadrupole moment Q (Stone, IAEA, INDC(NDS)-0833, 2021).", "Spin–orbit coupling is left out, which can move the gradients at and beside Sn. In our tests it moved some heavy elements' by next to nothing, and Bi's in Bi₂Se₃ by over half."], "caution": "Some of these results are doubtful; see the notes after them.", "values": {"sites": {"Li": {"Vzz_1e21_V_per_m2": -0.15, "asymmetry": 0.0, "Vzz_axis": "along c (towards a neighbouring Rh)", "isotope": "7Li", "quadrupole_coupling_size_MHz": 0.148, "highest_NQR_line_MHz": 0.074}, "Rh": {"Vzz_1e21_V_per_m2": -1.85, "asymmetry": 0.0}, "Sn": {"Vzz_1e21_V_per_m2": -7.75, "asymmetry": 0.66}}}, "structure": {"cell": {"a": 6.639, "c": 11.406}, "sites": [["Li", "4c", 0, 0, 0], ["Rh", "4a", 0, 0, 0.25], ["Sn", "16l", 0.1594, 0.6594, 0.1362]], "relaxed_in": "r²SCAN", "starting_structure": "a measured one from the Crystallography Open Database"}, "ground_state": {"method": "r²SCAN", "program": "dft", "energy_above_hull_meV_per_atom": 0, "magnetic_order": "none"}, "notes_on_the_results": {"notes": ["At Rh and Sn, a coarser mesh of k-points may change the gradient by up to a quarter, or by 0.04 × 10²¹ V/m² where it is small."]}, "run_times": {"this_property": ["r²SCAN single point with electric field gradients (12 atoms, 800 k-points): 11 s on 16 vCPUs (AMD EPYC).", "r²SCAN single point with electric field gradients (12 atoms, 432 k-points): 16 s on 4 vCPUs (AMD EPYC).", "Together these used 4.0 vCPU-minutes."]}}